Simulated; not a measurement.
{"formula": "Y3Al", "space_group": "Pm-3m", "property": "magnetic ordering temperature, exchange couplings and magnons", "method": {"name": "r²SCAN linear response, with a classical Monte Carlo", "program": "The DFT code and UppASD 6.0.2"}, "notes": ["The spins are turned slightly, with all the electrons free to relax, and the energy is mapped on E = −Σ J e·e over pairs of unit vectors, so a positive J favours parallel spins.", "The model leaves out anisotropy, which can hold a collinear order against a small gain.", "The Curie–Weiss temperature is much rougher than an ordering temperature, and can have the wrong sign where couplings compete.", "A coupling's neighbours are the number of such pairs that an atom of its first site has, on average.", "The remaining notes are on the crystal's structure and ground state.", "A real form can lie above another if it is made at high pressure or temperature. DFT can also misrank two forms, as r²SCAN puts rutile above anatase, and hcp Co above bcc."], "caution": "Some of these results are doubtful; see the notes after them.", "structure": {"cell": {"a": 4.794}, "sites": [["Y", "3c", 0, 0.5, 0.5], ["Al", "1a", 0, 0, 0]], "relaxed_in": "r²SCAN", "starting_structure": "a calculated one from the Materials Project"}, "values": {"curie_temperature_K": null, "mean_field_temperature_K": null, "curie_weiss_temperature_K": 232, "model_keeps_the_order": false, "magnon_bandwidth_meV": null, "mean_spins_with_what_they_induce_μB": {"Y": 0.47}, "chief_couplings": [{"pair": "Y–Y", "distance_Å": 3.39, "neighbours": 8, "J_meV": 9.9}, {"pair": "Y–Y", "distance_Å": 4.79, "neighbours": 2, "J_meV": -6.0}, {"pair": "Y–Y", "distance_Å": 4.79, "neighbours": 4, "J_meV": 2.7}, {"pair": "Y–Y", "distance_Å": 5.87, "neighbours": 16, "J_meV": -1.5}, {"pair": "Y–Y", "distance_Å": 6.78, "neighbours": 8, "J_meV": -2.7}, {"pair": "Y–Y", "distance_Å": 6.78, "neighbours": 4, "J_meV": 2.5}, {"pair": "Y–Y", "distance_Å": 7.58, "neighbours": 16, "J_meV": 0.5}, {"pair": "Y–Y", "distance_Å": 8.97, "neighbours": 32, "J_meV": 0.7}, {"pair": "Y–Y", "distance_Å": 10.17, "neighbours": 8, "J_meV": 1.3}, {"pair": "Y–Y", "distance_Å": 10.17, "neighbours": 16, "J_meV": -0.1}]}, "ground_state": {"method": "r²SCAN", "program": "dft", "energy_above_hull_meV_per_atom": 64, "magnetic_order": "ferromagnetic"}, "notes_on_the_results": {"notes": ["In this calculation it is a metal.", "All of one atom's couplings add up to: Y +60.1 meV. The model fades them out between 12 and 24 Å, and each sum is of the faded ones, though the chief couplings are given whole.", "Cooled in UppASD, the model ends in a spiral or canted state, 0.14 meV per spin below this order. That gain is 0.5% of the cooled state's energy. In that state the Y–Y pairs at 3.39 Å that are parallel in this order have a mean cosine of 0.00, and the Y–Y pairs at 6.78 Å that are parallel in this order have a mean cosine of −0.33.", "In a classical Monte Carlo (UppASD) the cooled state orders at 133 K, against 233 K in mean field. Since that state isn't the collinear order that was calculated, neither of its temperatures is given as a value. Couplings from small turns may not hold so far from the calculated order, so they suggest only that turning some spins would lower it. Moments this small change their size as they turn, which the model leaves out, so the temperatures may be wrong by a factor of two or more.", "The response is on a k-mesh of 864 points, with a smearing of 0.1 eV.", "A metal's distant couplings converge slowly. In our test on 142 metals of up to 16 atoms, by the force theorem, a k-mesh 1.5 times as fine, with the couplings faded out by 36 Å, changed the mean-field temperature by a median 1%. It changed those stiffnesses and magnon speeds that we would give as values by a median 3%, and one in ten by over 14%, and it reversed the order's stability against small turns in 9 of the metals.", "The remaining notes are on the crystal's structure and ground state.", "Another structure of this formula, one from Alexandria in space group Immm, lies 30 meV per atom below the crystal.", "DFT often gives a metal weak moments that the real one lacks, so this one's may not be real."]}, "run_times": {"this_property": ["r²SCAN single point (4 atoms, 128 k-points, spin-polarised, light settings): 4 s on 4 vCPUs (AMD EPYC).", "r²SCAN single point with exchange couplings (4 atoms, 864 k-points, spin-polarised): 20 min on 4 vCPUs (Intel Xeon).", "UppASD, classical Heisenberg Monte Carlo temperature scan with the model's ground state (3 spins and 2,379 couplings per cell, supercells of some thousands of spins): 7.9 min on 4 vCPUs (AMD EPYC).", "Together these used 1.9 vCPU-hours."]}}